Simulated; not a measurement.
{"formula": "TlH2PO4", "space_group": "P2_1/c", "property": "spin–orbit splittings at the band edges", "method": {"name": "r²SCAN with spin–orbit coupling", "program": "dft", "known_error": "In our tests on 11 semiconductors with no atom heavier than tellurium, r²SCAN's split-off energies were typically 5% under the measured ones (in Carrier and Wei, arXiv:cond-mat/0403409), while its gaps are usually too narrow, and its spin splittings have had only one test against measurement (Sakano et al., arXiv:1205.3005)."}, "notes": ["The bands, and so the gap, were made self-consistent with spin–orbit coupling, with no atom moved.", "The crystal has an inversion, which with time reversal keeps every level twofold, so no band's spins are split.", "Coordinates of k are in the reciprocal axes of the conventional cell.", "The remaining notes are on the crystal's structure and ground state.", "The gap in r²SCAN is typically 20 to 30% too narrow, by our tests.", "With spin–orbit coupling a gap in r²SCAN is usually too narrow, so it needn't be nearer the real one than the gap without."], "caution": "The crystal's structure or ground state is in some doubt; see the notes after the results.", "structure": {"cell": {"a": 6.49, "b": 4.51, "c": 14.058, "beta": 92.95}, "sites": [["Tl", "4e", 0.231, 0.0166, 0.3712], ["H", "2a", 0, 0, 0], ["H", "2b", 0.5, 0, 0], ["H", "4e", 0.2634, 0.5264, 0.1827], ["P", "4e", 0.2642, 0.5155, 0.6207], ["O", "4e", 0.1182, 0.6589, 0.5438], ["O", "4e", 0.162, 0.2275, 0.1761], ["O", "4e", 0.3341, 0.7287, 0.192], ["O", "4e", 0.4599, 0.102, 0.0755]], "relaxed_in": "r²SCAN", "starting_structure": "a calculated one from the Materials Project"}, "values": {"r²SCAN_gap_without_the_coupling_eV": 4.72, "r²SCAN_gap_with_the_coupling_eV": 4.46, "valence_top_at": "near k = (0, 0.4, 0)", "conduction_bottom_at": "near k = (0, 0.5, 0.17)", "valence_spin_splitting_meV": 0, "valence_spin_splitting_coefficient_α_eV_Å": 0, "conduction_spin_splitting_meV": 0, "conduction_spin_splitting_coefficient_α_eV_Å": 0}, "ground_state": {"method": "r²SCAN", "program": "dft", "energy_above_hull_meV_per_atom": 6, "magnetic_order": "none"}, "notes_on_the_results": {"notes": ["Without the coupling, neither edge is a threefold level that lies clear of the other bands, so no split-off energy is given.", "The remaining notes are on the crystal's structure and ground state.", "The crystal lies 6 meV per atom above another structure of this formula, a measured one (COD 2103432) in space group P-1."]}, "run_times": {"this_property": ["r²SCAN+SOC single point with band energies (32 atoms, 24 k-points, with a search for the band edges over many further k-points): 24 s on 16 vCPUs (AMD EPYC)."]}}